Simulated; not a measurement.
{"material": "amorphous Hf₄₀Ta₃₅Si₂₅ oxide", "nominal_atomic_percent": {"Hf": 12.6, "O": 68.5, "Si": 7.87, "Ta": 11.02}, "how_its_cells_were_made": "The learned potential PET-MAD-S 1.6 cooled 6 melts of about 100 atoms (starting temperature 4200 to 4500 K) at 93 to 99 K/ps, with its pressure corrected to DFT's, to 45% of their starting temperature, and then to 300 K in a few ps. VASP, in r²SCAN+rVV10 without spin, then relaxed each glass's atoms and volume at 0 K. Springs kept the hot anions from pairing. So fast a quench leaves more disorder than a real glass has, and the composition may really crystallise or unmix.", "cell": "Number 6 of 6. One cell's values scatter about the glass's.", "atoms_in_the_cell": {"Hf": 12, "O": 70, "Si": 8, "Ta": 12}, "structure": {"method": "A learned potential's quench, last relaxed in r²SCAN+rVV10 by our DFT code.", "cubic_cell_side_angstrom": 11.367, "positions_angstrom": {"Hf": [[3.95, 5.52, 8.29], [5.17, 2.78, 3.06], [3.69, 0.12, 11.28], [4.82, 10.86, 2.96], [2.87, 5.11, 3.12], [7.94, 1.62, 4.17], [8.5, 7.76, 0.85], [2.36, 9.44, 8.51], [3.94, 0.98, 7.67], [1.34, 9.66, 1.04], [6.9, 4.97, 9.41], [11.2, 7.8, 6.95]], "O": [[1.84, 8.52, 6.68], [10.47, 0.17, 1.35], [5.19, 3.5, 1.18], [0.68, 3.18, 5.21], [2.85, 5.36, 10.33], [5.83, 0.99, 3.87], [3.02, 1.4, 5.93], [2.95, 7.44, 9.03], [0.41, 2.44, 1.27], [4.04, 7.42, 0.07], [0.37, 8.61, 2.42], [4.01, 1.14, 1.95], [7.41, 0.86, 10.98], [1.88, 0.22, 1.07], [4.41, 5.93, 2.22], [2.99, 3.95, 7.44], [2.48, 4.03, 1.31], [4.92, 4.11, 9.71], [7.77, 5.52, 5.58], [0.45, 3.04, 8.02], [10.3, 0.92, 7.26], [0.82, 10.68, 8.28], [9.54, 6.85, 6.96], [5.73, 4.66, 7.37], [1.03, 5.99, 7.17], [0.27, 8.12, 8.89], [0.38, 7.34, 4.92], [9.99, 10.8, 3.84], [3.92, 6.65, 6.63], [9.97, 7.35, 10.93], [1.55, 1.23, 3.51], [3.17, 3.09, 3.34], [7.53, 2.72, 6.11], [0.9, 11.23, 5.51], [9.75, 2.46, 4.24], [8.12, 0.57, 2.51], [11.28, 1.12, 10.36], [5.9, 1.42, 7.41], [9.42, 2.38, 0.18], [5.38, 10.7, 0.68], [7.33, 3.59, 10.71], [2.64, 9.96, 10.51], [2.18, 5.25, 5.05], [5.26, 9.25, 9.62], [3.33, 9.28, 1.79], [3.69, 10.46, 7.55], [8.35, 0.3, 5.78], [8.47, 2.08, 8.95], [10.22, 9.47, 6.41], [3.31, 10.83, 4.2], [7.02, 3.33, 3.7], [1.34, 6.11, 2.34], [5.49, 9.01, 3.35], [8.36, 4.86, 8.12], [3.31, 7.42, 3.91], [6.24, 7.75, 1.22], [4.89, 0.47, 9.7], [5.51, 6.56, 9.15], [10.72, 4.99, 3.71], [7.41, 6.47, 10.71], [2.33, 1.38, 8.78], [1.35, 7.55, 11.21], [3.11, 2.14, 11.16], [4.92, 4.29, 4.56], [7.43, 10.97, 8.56], [9.48, 6.9, 2.33], [10.1, 4.38, 6.16], [7.43, 9.1, 10.77], [11.29, 9.61, 11.04], [8.84, 9.49, 1.73]], "Si": [[8.96, 5.39, 6.73], [10.73, 1.5, 0.48], [8.15, 2.24, 10.57], [10.59, 3.74, 4.7], [2.24, 0.51, 4.82], [11.27, 8.12, 10.45], [2.73, 6.97, 10.56], [9.33, 10.89, 2.33]], "Ta": [[3.86, 3.82, 11.3], [6.44, 4.22, 5.67], [11.2, 6.87, 3.12], [2.5, 7.08, 5.55], [10.39, 11.11, 5.69], [4.53, 7.85, 2.23], [0.46, 1.14, 8.59], [7.73, 1.13, 7.48], [6.48, 10.74, 10.25], [2.14, 2.05, 1.93], [1.26, 4.16, 6.75], [5.88, 7.78, 10.59]]}}, "density": {"method": "The volume that VASP's r²SCAN+rVV10 gave after the learned potential's quench.", "known_error": "It was 4% from the measured density (root mean square) in 45 oxide glasses and dense films.", "g_per_cm3": 6.4}, "thermal_conductivity": {"method": "Calculated by the harmonic theory of Allen and Feldman, in r²SCAN+rVV10 without spin, by our plane-wave PAW DFT code. That relaxed the cell's atoms again at its volume, to 0.003 eV/Å, and found its force constants by perturbation theory, at 500 eV and Γ. They were interpolated to 4×4×4 wavevectors, with the long-ranged forces of the Born charges. A mode's diffusivity sums its couplings to the others by the heat flux, and we gave that sum's delta function a Gaussian's standard deviation of 1.2 meV, which is four spacings of the lower half of the modes. The modes have Bose–Einstein statistics, and the structure is frozen at every temperature. Anharmonicity, the long free paths of sound waves, any electrons' heat and a film's interfaces are left out.", "known_error": "It usually reads low, and it failed its check on films. For about 55 bulk oxide glasses at room temperature, it gave a median 0.8 of the measured value, and 0.65 to 1.1 for eight in ten. About a quarter of those were measured as diffusivities, which we multiplied by our own heat capacities. For 19 oxide and nitride films the median was 0.8 too, but that range was 0.5 to 1.6, and it predicted the changes between one laboratory's films no better than assuming none. In–Zn and In–Ga–Zn oxides read 0.45 to 0.75, and no oxide of Hf or Zr could be checked. Other temperatures are nearly unchecked, and the cold values can be much lower still, as Si₃N₄'s was at 100 K.", "at_300_k_w_per_m_k": 0.589, "along_x_y_and_z_at_300_k_w_per_m_k": [0.564, 0.567, 0.636], "by_temperature_w_per_m_k": {"100 K": 0.318, "150 K": 0.416, "200 K": 0.49, "250 K": 0.546, "300 K": 0.589, "400 K": 0.647, "500 K": 0.681, "600 K": 0.703}}, "dielectric_response": {"method": "Perturbation theory in r²SCAN+rVV10 by our DFT code, on a shifted 2×2×2 mesh, with the ions' part from the harmonic modes at Γ. One soft mode can dominate that part in a cell.", "known_error": "These weren't themselves checked against measurements. In 356 oxide cells both constants were a median 2% above those of a method in VASP, whose static constant erred by about 25% against measured oxides. That one was 1.6 to 1.8 times too high for five of nine films with much La or Zr, and only 0.4 to 0.6 of the four highest measured constants, those of Nb₂O₅, SrTa₂O₆, LaLuO₃ and a bismuth borate.", "electronic_dielectric_constant": 3.46, "static_dielectric_constant": 12.0, "mean_born_charges_e": {"Hf": 4.87, "O": -2.19, "Si": 3.74, "Ta": 5.41}}, "run_times": ["r²SCAN+rVV10 relaxation, perturbation theory with a field and Allen–Feldman sums in our DFT code (102 atoms): 683 s on 16 vCPUs (AMD EPYC)."]}